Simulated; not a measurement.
{"formula": "Cs2TlCd2F7", "space_group": "I4/mmm", "property": "orbital make-up of the electronic states", "method": {"name": "r²SCAN, with Löwdin's projections of the states", "program": "our DFT code", "known_error": "In our tests on 61 crystals, our DFT code and VASP agreed within 0.05 eV on a centre and 1 point on a share nine times in ten, but another choice of orbitals often changes a share by 10 to 60% of itself, and typically moves a centre by 0.1 eV, or by 0.3 for an early metal's d and 0.7 for a metal's p."}, "notes": ["Our DFT code projects the states on free atoms' orbitals, made orthogonal by Löwdin's method, and our own script averages over energy, so counts and shares are approximate.", "A shell's centre is the mean energy of the middle 80% of its filled states, over all its element's atoms, and its marks are the means around their 10% and 90% points. Its count includes its share of the bonds, so a formally empty shell has one too.", "What a shell has below the lowest energy that is counted, as in the 2s bands of N, O and F, is left out, so its count can be short.", "In our tests against measurement (in arXiv:1505.05245 and arXiv:2007.11150), r²SCAN put the d states of Zn and Cd 1.6 to 3.2 eV too high.", "Energies are from the valence-band top, and states are counted down to −12 eV, or −17 for Cs 5p, Tl 6s and Cd 4d. A shell may have gaps between its marks, so its centre is a mean and needn't be a level. Weight in a distant band can pull a mark far out, and the centre too.", "The shares of the highest filled and the lowest empty state are means over any states that are degenerate with them. Those within 0.3 eV can differ, since a flatter band nearby can outweigh that state.", "The empty d shell of Cs isn't projected on, so the other atoms' shares take in part of that weight.", "These states are calculated without spin–orbit coupling, which would split Cs 5p and Tl 6p.", "The remaining notes are on the crystal's structure and ground state.", "Without spin–orbit coupling, the gap in r²SCAN of a halide of Tl or Pb is typically about 10% too narrow."], "caution": "Some of these results are doubtful; see the notes after them.", "structure": {"cell": {"a": 4.451, "c": 23.469}, "sites": [["Cs", "4e", 0, 0, 0.1845], ["Tl", "2a", 0, 0, 0], ["Cd", "4e", 0, 0, 0.4062], ["F", "2b", 0, 0, 0.5], ["F", "4e", 0, 0, 0.3119], ["F", "8g", 0, 0.5, 0.0914]], "relaxed_in": "r²SCAN", "starting_structure": "a calculated one from the Alexandria database"}, "values": {"filled_shells": {"Cs 5p": {"electrons_per_atom": 5.9, "centre_eV": -5.59, "lower_mark_eV": -6.0, "upper_mark_eV": -4.5}, "Tl 6s": {"electrons_per_atom": 1.9, "centre_eV": -1.86, "lower_mark_eV": -3.5, "upper_mark_eV": -0.3}, "Tl 6p": {"electrons_per_atom": 0.4, "centre_eV": -2.25, "lower_mark_eV": -4.6, "upper_mark_eV": -1.6}, "Cd 4d": {"electrons_per_atom": 9.9, "centre_eV": -5.1, "lower_mark_eV": -5.9, "upper_mark_eV": -2.6}, "F 2p": {"electrons_per_atom": 5.8, "centre_eV": -1.72, "lower_mark_eV": -4.1, "upper_mark_eV": -0.7}}, "shares_within_0.3_eV_of_the_valence_band_top_percent": {"F 2p": 69, "Cd 4d": 18, "Tl 6s": 12, "the rest": 1}, "shares_within_0.3_eV_of_the_conduction_band_bottom_percent": {"Tl 6p": 32, "F 2p": 9, "the rest": 58}, "shares_of_the_highest_filled_state_percent": {"F 2p": 74, "Cd 4d": 26}, "shares_of_the_lowest_empty_state_percent": {"Tl 6p": 32, "F 2p": 8, "Cd 4d": 1, "the rest": 59}}, "ground_state": {"method": "r²SCAN", "program": "our DFT code", "energy_above_hull_meV_per_atom": 26, "magnetic_order": "none"}, "notes_on_the_results": {"notes": ["The highest energy at which Cs 5p holds most of the states is −5.44 eV, with no empty range between that and the next filled states.", "The rest of the states lies in shells that aren't named, such as most elements' outer s, or in no orbital, as between the atoms. At the conduction-band bottom it is so large that the named shells are a poor description. Most metals' empty p shells aren't projected on, so their neighbours' counts and shares take in part of that weight."]}, "run_times": {"this_property": ["Our DFT code, r²SCAN single point with density of states (12 atoms, 6×6×6 k-mesh, 13×13×13 k-mesh for the density of states): 30 s on 16 vCPUs (Intel Xeon)."]}}